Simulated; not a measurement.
{"material": "rutile TiO₂ with 2 Al for Ti and 2 Sb for Ti in 8 formula units, in the lowest arrangement found, stress-free", "wanted": "its permittivity, soft modes and gap, as a capacitor's dielectric", "series": ["rutile TiO₂ with 2 Al for Ti in 8 formula units, made neutral, in the lowest arrangement found, stress-free: what makes it neutral changes", "rutile TiO₂ with 2 Al for Ti and 2 M for Ti in 8 formula units, in the lowest arrangement found, stress-free: M changes", "rutile TiO₂ with n times 1 Al for Ti and 1 Sb for Ti, in the lowest arrangement found, stress-free: the share changes", "rutile TiO₂ with 2 M for Ti and 2 Sb for Ti in 8 formula units, in the lowest arrangement found, stress-free: M changes"], "method": "Plane-wave PAW DFT in VASP 6.6.1 (a patched build, r10), at 0 K and without spin, in a neutral periodic cell, Ti₄Al₂Sb₂O₁₆. It has a cutoff of 600 eV, mostly the GW potentials, a correction for Pulay stress, and 16 k-points, moved a quarter of a step off Γ. The learned potential PET-MAD relaxed all 30 distinct arrangements of the added and missing atoms. It then searched for distortions from 204 shaken starts, and PBEsol relaxed its lowest minimum. The arrangements had two searches, of which the second and longer favoured symmetric ones, and replaced the first only if PBEsol put it 3 meV per formula unit lower. As the cell repeats, its added Al and Sb atoms form an endless network of sites under 4.7 Å apart. Each functional relaxed the atoms and the lattice itself, and went on downhill wherever a vibration at Γ was unstable, alone or with a strain, whose stiffness was taken from the learned potential. So only distortions with this cell's period were tried. Force constants are by central differences: along all 69 directions in PBEsol, and along the soft and polar ones (7 in r²SCAN+rVV10 and 7 in the LDA) in the others, with PBEsol's between the rest. Optical permittivities and Born charges are by perturbation theory, which VASP doesn't have for meta-GGAs. So each permittivity that is labelled r²SCAN+rVV10 has that functional's structure and forces, but PBEsol's optical part and Born charges on that structure. For fields of 1 MV/cm, the atoms are relaxed at fixed strain under the field's forces on their zero-field Born charges, with the symmetry that the field leaves. Gaps are on a finer mesh through Γ. A hybrid's is for the r²SCAN+rVV10 structure, as PBEsol's gap there plus the hybrid's change from it on a coarse mesh. The dielectric-dependent hybrid is PBE0 with its share of exact exchange set to 1 over PBEsol's mean optical permittivity there.", "definitions": "Permittivities are relative and at fixed strain, for one domain with classical ions at 0 K, and have no part from moving walls, hopping defects or carriers. a, b and c are the conventional axes of the ideal rutile structure, as this cell deforms them. Where it shears them, values along a, b and c are along the three perpendicular directions that lie nearest to them. A mean is a third of the trace. A numerical range is for every force constant being 0.1 eV/Å² stiffer or softer, and a permittivity is given as over a value where a direction that carries a dipole is too flat to resolve. The permittivity between two fields is the change in electric displacement over the change in field, each applied to the relaxed cell. An axis's soft mode is the lowest transverse vibration that gives at least a tenth of the ions' permittivity along it, or else the one that gives most. Where several give about a tenth, a slight change in the forces can change which that is. A negative frequency is an imaginary one. A polar distortion is one that allows a polarisation which the ions on their ideal sites wouldn't, and may be only a dopant's off-centring. Shifts are from the nearest ideal sites, less the anions' mean shift. Their polarisation has no part from the electrons, and includes that of the atoms that move around a dopant or vacancy, which isn't ferroelectricity. Space groups hold within 0.012 Å, and coordinations are Hoppe's effective ones. A cell's framework is the bonds of the cations on Ti's sites, up to 1.3 times each one's mean length. The cell counts as its phase while it keeps most of the ideal framework's bonds, gains few others, and keeps roughly its shape, so it may be tilted, distorted, or rebuilt around a dopant.", "known_errors": ["Against measurements, where the first method is judged by marks that were set beforehand. In these checks alone, a cell with any polar distortion counts as having a 1/ε of 0, since none of the measured crystals is ferroelectric.", "1/ε of rutile, anatase, SnO₂ and GeO₂ at room temperature, in r²SCAN+rVV10, PBEsol and the LDA: 7 values are off by a mean 27%, 31% and 21%, or with signs −23%, −31% and −19% (mark 20%). That misses.", "1/ε of rutile, titanates and BaZrO₃ under 50 K, in r²SCAN+rVV10, PBEsol and the LDA: 6 values are off by a mean 32%, 49% and 31%, or with signs −27%, −49% and −2.7% (mark 20%). That misses.", "1/ε between undoped oxides or their axes, in r²SCAN+rVV10, PBEsol and the LDA: 20 changes are off by 23%, 24% and 26% of their mean size (mark 50%); the sign is right in 20, 20 and 20 of 20 (mark 80%). That passes. Scored again afterwards, with each polar cell's own permittivity: 20 changes are off by 24%, 26% and 26% of their mean size; the sign is right in 20, 19 and 20 of 20.", "1/ε with doping or alloying, in rutile, perovskites and MgO, where Al in rutile has only a sign, in r²SCAN+rVV10, PBEsol and the LDA: 7 changes are off by 132%, 122% and 136% of their mean size (mark 50%); the sign is right in 8, 5 and 7 of 10 (mark 80%). That misses. Scored again afterwards, with each polar cell's own permittivity: 7 changes are off by 62%, 72% and 63% of their mean size; the sign is right in 8, 6 and 7 of 10.", "SrTiO₃'s permittivity between ±1 MV/cm at room temperature, from a fit that is probably extrapolated, and which of two directions in rutile a field lowers more, in r²SCAN+rVV10, PBEsol and the LDA: 1 value is off by 39%, 54% and 17%, or with signs 39%, 54% and 17% (mark 30%); the sign is right in 1, 1 and 1 of 1 (mark 100%). That misses.", "Undoped oxides' soft modes at room temperature, in r²SCAN+rVV10, PBEsol and the LDA: 11 values are off by a mean 17%, 27% and 15%, or with signs −14%, −27% and −9% (mark 15%). That misses.", "Undoped oxides' lattice constants at room temperature, in r²SCAN+rVV10, PBEsol and the LDA: 12 values are off by a mean 0.2%, 0.3% and 1.2%, or with signs −0.2%, −0.3% and −1.2% (mark 0.5%). That passes.", "Undoped oxides' optical permittivity, which for the first method is PBEsol's on its structure, in r²SCAN+rVV10, PBEsol and the LDA: 7 values are off by a mean 15%, 16% and 15%, or with signs 15%, 16% and 15% (mark 10%). That misses.", "Undoped oxides' gaps, mostly optical ones, in HSE06, the dielectric-dependent hybrid, r²SCAN+rVV10, PBEsol and the LDA: 18 values are off by a mean 8%, 6%, 29%, 42% and 40%, or with signs −2.6%, 3.0%, −29%, −42% and −40% (mark 10%); 11 changes are off by 38%, 20%, 38%, 48% and 43% of their mean size (mark 50%); the sign is right in 10, 11, 10, 9 and 10 of 11 (mark 80%). That passes.", "Undoped rutile TiO₂ is much too soft here. Its permittivity in r²SCAN+rVV10 is about 270 along a and 440 along c, against a measured 90 and 167 at room temperature, and 115 and 251 at 4 K (Samara and Peercy). So it probably turns polar too readily with strain or dopants. In PBEsol even the stress-free crystal distorts, by its vibration at (½, ½, ¼), which the real one doesn't.", "A ferroelectric cell's permittivity is that of one frozen domain. So a dopant or strain that makes it more polar can lower it here, and yet raise it at room temperature, by bringing the Curie point nearer. No such permittivity has a check against measurements.", "A finer k-mesh moved a soft mode's force constant by up to 0.1 eV/Å² in rutile, anatase and SrTiO₃, which is about 3% of a permittivity of 100, and 30% of one of 1,000. Equivalent axes can differ by as much. Four cases were repeated whole on finer meshes, which moved their gaps by under 1%.", "In the first 63 repeats in Quantum ESPRESSO, with other potentials, PBEsol's 1/ε differed by a median 3%. Soft crystals differed more: KTaO₃'s permittivity was about 330 here and 2,500 there, and BaO's 109 and 75.", "A doped cell is one arrangement, and not an average over them. So the arrangement, and the cell's shape, can decide the sign of a change, and of a trend with the share.", "The learned potential slightly favours polar forms. Of the first 135 cells that were searched again from another seed, two ended lower, by 1 and 4 meV per formula unit. "], "static_permittivity_along_a_b_c": {"r²SCAN+rVV10": [22.8, 22.8, 69.1], "PBEsol": [24.8, 24.8, 94.7], "LDA": [22.8, 22.8, 69.9]}, "mean_static_permittivity": {"r²SCAN+rVV10": 38.3, "PBEsol": 48.1, "LDA": 38.5}, "principal_static_permittivities": {"r²SCAN+rVV10": [17.5, 28.1, 69.1], "PBEsol": [19.5, 30.1, 94.7], "LDA": [17.8, 27.7, 69.9]}, "optical_permittivity_along_a_b_c": {"PBEsol on the r²SCAN+rVV10 structure": [5.15, 5.15, 6.33], "PBEsol": [5.16, 5.16, 6.35], "LDA": [5.12, 5.12, 6.31]}, "along c (the most polarisable axis in PBEsol)": {"static_permittivity's_numerical_range": {"r²SCAN+rVV10": [67.5, 71.0], "PBEsol": [91.3, 98.3], "LDA": [68.2, 71.7]}, "permittivity_between_fields_of_±1_MV_per_cm": {"r²SCAN+rVV10": 67.6, "PBEsol": 90.1, "LDA": 68.4}, "polarisation_gained_in_each_field_uC_per_cm2": {"r²SCAN+rVV10": [5.9, 5.9], "PBEsol": [7.89, 7.89], "LDA": [5.97, 5.97]}, "energy_stored_in_each_field_J_per_cm3": {"r²SCAN+rVV10": [2.9, 2.9], "PBEsol": [3.84, 3.84], "LDA": [2.93, 2.93]}}, "soft_mode_along_a_b_c_per_cm": {"r²SCAN+rVV10": [208, 208, 137], "PBEsol": [197, 197, 118], "LDA": [200, 200, 137]}, "its_share_of_the_ions'_permittivity": {"r²SCAN+rVV10": [0.15, 0.15, 0.7], "PBEsol": [0.16, 0.16, 0.77], "LDA": [0.16, 0.16, 0.68]}, "the_cell's_lowest_and_highest_optical_vibration_per_cm": {"PBEsol": [102, 785]}, "gap_eV": {"r²SCAN+rVV10": 2.05, "PBEsol": 1.57, "LDA": 1.58, "HSE06": 3.28, "dielectric-dependent hybrid": 3.35}, "dielectric-dependent_hybrid's_share_of_exact_exchange": 0.181, "space_group": {"r²SCAN+rVV10": "Cmmm", "PBEsol": "Cmmm", "LDA": "Cmmm"}, "a_b_c_A": {"r²SCAN+rVV10": [4.567, 4.567, 2.959], "PBEsol": [4.585, 4.585, 2.959], "LDA": [4.545, 4.545, 2.939]}, "angles_deg": {"r²SCAN+rVV10": [90.0, 90.0, 90.0], "PBEsol": [90.0, 90.0, 89.9], "LDA": [90.0, 90.0, 89.9]}, "volume_per_formula_unit_A3": {"r²SCAN+rVV10": 30.85, "PBEsol": 31.1, "LDA": 30.35}, "mean_polar_shift_of_Ti_along_a_b_c_A": {"r²SCAN+rVV10": [0.0, 0.0, 0.0], "PBEsol": [0.0, 0.0, 0.0], "LDA": [0.0, 0.0, 0.0]}, "what_explains_them_in_r²SCAN+rVV10": {"by_element": {"Ti": {"mean_bond_A": 1.951, "shortest_bond_A": 1.903, "coordination": 5.9, "largest_shift_A": 0.07, "mean_PBEsol_born_charge_along_a_b_c_e": [4.7, 4.7, 7.4]}, "Al": {"mean_bond_A": 1.918, "shortest_bond_A": 1.902, "coordination": 6.0, "largest_shift_A": 0.0, "mean_PBEsol_born_charge_along_a_b_c_e": [3.79, 3.79, 3.38]}, "Sb": {"mean_bond_A": 1.979, "shortest_bond_A": 1.977, "coordination": 6.0, "largest_shift_A": 0.0, "mean_PBEsol_born_charge_along_a_b_c_e": [6.03, 6.03, 4.93]}, "O": {"largest_shift_A": 0.05, "mean_PBEsol_born_charge_along_a_b_c_e": [-2.4, -2.4, -2.89]}}, "framework's_bonds": {"ideal": 48, "lost": 0, "new": 0}, "valence_edge": {"over_the_mean_potential_at_the_oxygen_cores_eV": 122.82, "elements'_shares": {"O": 0.99}}, "conduction_edge": {"over_the_mean_potential_at_the_oxygen_cores_eV": 124.87, "elements'_shares": {"Ti": 0.75, "O": 0.13, "Sb": 0.1}}}, "changes": {"from": "rutile TiO₂, stress-free", "1000 over the mean static permittivity": {"r²SCAN+rVV10": 23.0, "PBEsol": 18.7, "LDA": 21.9, "methods_agree_on_the_sign": "yes"}, "the permittivity between fields of ±1 MV/cm along the most polarisable axis": {"r²SCAN+rVV10": -236.4, "PBEsol": -324.9, "LDA": -203.6, "methods_agree_on_the_sign": "yes"}, "the gap, in eV": {"r²SCAN+rVV10": -0.16, "PBEsol": -0.3, "LDA": -0.26, "HSE06": -0.12, "dielectric-dependent hybrid": 0.35, "methods_agree_on_the_sign": "no"}}, "r²SCAN+rVV10_structure": {"cell_A": [[4.569, 4.569, 0.0], [4.565, -4.565, 0.0], [-4.567, -0.002, -5.918]], "fractional_positions": {"Ti": "0.3693 0.8693 0.7386; 0.1307 0.6307 0.2614; 0.8693 0.3693 0.7386; 0.6307 0.1307 0.2614", "Al": "0.2500 0.2500 0.5000; 0.7500 0.7500 0.5000", "Sb": "0.0000 0.0000 0.0000; 0.5000 0.5000 0.0000", "O": "0.3708 0.1766 0.7417; 0.3708 0.5651 0.7417; 0.0525 0.7500 0.5000; 0.4475 0.7500 0.5000; 0.1292 0.3234 0.2583; 0.1292 0.9349 0.2583; 0.1931 0.5000 0.0000; 0.8708 0.0651 0.7417; 0.8708 0.6766 0.7417; 0.5525 0.2500 0.5000; 0.9475 0.2500 0.5000; 0.6292 0.4349 0.2583; 0.3069 0.0000 0.0000; 0.6931 0.0000 0.0000; 0.6292 0.8234 0.2583; 0.8069 0.5000 0.0000"}}, "run_times": ["a search with the learned potential PET-MAD, 4 runs (24 atoms): 69 to 96 s each on 16 vCPUs (AMD EPYC, Intel Xeon).", "a search with the learned potential PET-MAD, 4 runs (24 atoms): 96 to 171 s each on 32 vCPUs (AMD EPYC, Intel Xeon).", "PBEsol relaxation in VASP, 20 runs (24 atoms): 42 to 287 s each on 16 vCPUs (AMD EPYC, Intel Xeon).", "PBEsol forces on displaced atoms in VASP, 4 runs (24 atoms): 498 to 1,275 s each on 16 vCPUs (AMD EPYC, Intel Xeon).", "r²SCAN+rVV10 relaxation in VASP, 4 runs (24 atoms): 243 to 1,143 s each on 16 vCPUs (AMD EPYC, Intel Xeon).", "PBEsol permittivity and Born charges by perturbation theory in VASP, 3 runs (24 atoms): 986 to 1,755 s each on 16 vCPUs (AMD EPYC, Intel Xeon).", "r²SCAN+rVV10 forces on displaced atoms in VASP, 5 runs (24 atoms): 415 to 960 s each on 16 vCPUs (AMD EPYC).", "r²SCAN+rVV10 relaxation under constant forces in VASP (24 atoms): 826 s on 16 vCPUs (Intel Xeon).", "r²SCAN+rVV10 levels on a fine mesh in VASP (24 atoms): 389 s on 16 vCPUs (AMD EPYC).", "PBEsol relaxation under constant forces in VASP (24 atoms): 278 s on 16 vCPUs (AMD EPYC).", "PBEsol levels on a fine mesh in VASP, 5 runs (24 atoms): 146 to 344 s each on 16 vCPUs (AMD EPYC, Intel Xeon).", "LDA relaxation in VASP, 4 runs (24 atoms): 64 to 248 s each on 16 vCPUs (AMD EPYC).", "LDA forces on displaced atoms in VASP, 2 runs (24 atoms): 356 to 648 s each on 16 vCPUs (AMD EPYC, Intel Xeon).", "LDA permittivity and Born charges by perturbation theory in VASP (24 atoms): 1,420 s on 16 vCPUs (AMD EPYC).", "LDA relaxation under constant forces in VASP (24 atoms): 238 s on 16 vCPUs (AMD EPYC).", "LDA levels on a fine mesh in VASP (24 atoms): 210 s on 16 vCPUs (AMD EPYC).", "HSE06 single point in VASP, 4 runs (24 atoms): 398 to 606 s each on 32 vCPUs (AMD EPYC, Intel Xeon).", "dielectric-dependent hybrid single point in VASP (24 atoms): 538 s on 32 vCPUs (AMD EPYC)."]}